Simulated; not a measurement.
{"formula": "SrNiF4", "space_group": "P2_1/c", "property": "dielectric response", "method": {"name": "r²SCAN+U (U = 2.4 eV on Ni) finite displacements for the vibrations and the Born charges, by forces and Berry phases, and HSE06 perturbation theory for the electronic permittivity, at 0 K, in its magnetic order", "program": "dft", "known_error": "In our tests of this method on magnetic insulators in which HSE06 gave a value, most of them with a U, the electronic permittivity was typically 5% from the measured one (12 crystals, whose mean errors reached 10%), and the static one typically 7% (15, many measured at room temperature, whose mean errors reached 21%)."}, "notes": ["Perturbation theory here doesn't take r²SCAN with spin, so the electronic permittivity is HSE06's, on the same structure.", "The indices and the reflectance, at normal incidence, hold well below the gap and above the vibrations, and the polarisability is by Clausius and Mossotti's relation. A single permittivity is a mean over directions, and the single index and the reflectance follow from the mean electronic permittivity. The principal indices are listed lowest first, and the birefringence is their spread.", "Tensors have x along a and y in the plane of a and b, and a Born tensor is that of the atom at its site's listed position, with a row for each direction of the field. An element's sites are numbered in the structure's order.", "The listed frequencies are harmonic, at Γ and transverse, with each degenerate set given once. Stability away from Γ wasn't calculated.", "The remaining notes are on the crystal's structure and ground state.", "In our tests on five chlorides and bromides, the gap in r²SCAN with a U was up to 1.5 eV too narrow. We have tested no fluoride, whose gap may be several eV too narrow.", "r²SCAN+U can choose the wrong magnetic order, or give one to a crystal that really has none."], "structure": {"cell": {"a": 7.529, "b": 5.588, "c": 7.938, "beta": 102.33}, "sites": [["Sr", "4e", 0.1824, 0.2285, 0.4104], ["Ni", "4e", 0.3289, 0.7256, 0.2029], ["F", "4e", 0.1066, 0.5148, 0.1664], ["F", "4e", 0.1626, -0.0002, 0.1384], ["F", "4e", 0.3287, 0.6735, 0.9501], ["F", "4e", 0.4393, 0.0981, 0.7772]], "relaxed_in": "r²SCAN+U (U = 2.4 eV on Ni)", "starting_structure": "a calculated one from the Alexandria database"}, "values": {"static_permittivity": 8.25, "electronic_permittivity": 2.26, "ionic_permittivity": 5.99, "refractive_index": 1.5, "principal_refractive_indices": [1.485, 1.51, 1.514], "birefringence": 0.029, "reflectance_below_the_gap": 0.04, "electronic_polarisability_Å3_per_formula_unit": 5.76, "static_permittivity_tensor": [[10.0, 0, 2.37], [0, 6.81, 0], [2.37, 0, 7.93]], "electronic_permittivity_tensor": [[2.21, 0, -0.02], [0, 2.28, 0], [-0.02, 0, 2.29]], "born_charges_e": [{"site": "Sr", "mean": 2.46, "tensor": [[2.34, 0.04, -0.1], [0.01, 2.54, -0.01], [-0.11, 0.01, 2.51]]}, {"site": "Ni", "mean": 2.09, "tensor": [[2.02, 0, 0], [0.05, 2.14, 0.05], [0.02, 0.1, 2.11]]}, {"site": "F1", "mean": -1.17, "tensor": [[-1.33, -0.03, -0.08], [-0.04, -1.15, 0.06], [-0.06, 0.05, -1.03]]}, {"site": "F2", "mean": -1.16, "tensor": [[-0.98, 0.15, 0], [0.14, -1.31, 0.14], [0.01, 0.14, -1.18]]}, {"site": "F3", "mean": -1.12, "tensor": [[-0.77, -0.13, 0.2], [-0.12, -0.98, 0.01], [0.18, 0.04, -1.62]]}, {"site": "F4", "mean": -1.1, "tensor": [[-1.28, -0.29, -0.02], [-0.29, -1.24, -0.18], [-0.04, -0.18, -0.78]]}], "infrared_active_frequencies_cm-1": [72, 79, 100, 117, 126, 127, 150, 155, 173, 182, 193, 199, 212, 213, 226, 227, 250, 251, 259, 273, 274, 295, 302, 316, 344, 365, 373, 379, 409, 427, 451, 481, 502], "permittivity_that_each_adds": [2.34, 0.02, 0.4, 0.02, 0.01, 0.49, 0.01, 0.06, 0.08, 0.37, 0.01, 0.06, 0.0, 0.03, 0.05, 0.04, 0.37, 0.0, 0.01, 0.19, 0.06, 0.24, 0.28, 0.15, 0.11, 0.2, 0.01, 0.08, 0.16, 0.04, 0.06, 0.02, 0.02], "other_optical_frequencies_cm-1": [43, 68, 80, 93, 97, 111, 121, 141, 143, 148, 158, 165, 179, 191, 218, 221, 228, 234, 250, 266, 273, 280, 289, 295, 297, 315, 318, 341, 356, 374, 388, 409, 433, 448, 453, 515], "highest_polar_longitudinal_frequency_cm-1": 523}, "ground_state": {"method": "r²SCAN+U", "program": "dft", "energy_above_hull_meV_per_atom": 20, "magnetic_order": "antiferromagnetic"}, "notes_on_the_results": {"notes": ["Of the 5.99 that the ions add to the mean permittivity, 2.34 comes from the vibration at 72 cm⁻¹ (kinetic energy 48% F and 42% Sr) and 0.49 from that at 127 cm⁻¹ (44% F, 39% Sr and 17% Ni). The polar vibrations' mean frequency, weighted by what each adds and taken over inverse squares, is 102 cm⁻¹.", "The lowest optical vibration's kinetic energy is 72% Sr and 21% F, and the highest one's 97% F.", "The structure's symmetry forbids piezoelectricity.", "For comparison, the crystal was relaxed again and calculated wholly in PBEsol, with a U of 6.2 eV on Ni. Its volume there is 0.2% smaller. Its gap on the k-mesh is then 5.42 eV. That gives a mean electronic permittivity of 2.45 and a static one of 8.58, with the lowest vibration at 42 cm⁻¹. That relaxation, and any run in PBEsol with phonons or Berry phases, count in this record's times, but not in its values.", "The remaining notes are on the crystal's structure and ground state.", "Another structure of this formula, one from the Materials Project in space group Cmc2_1, lies 6 meV per atom below the crystal."]}, "run_times": {"this_property": ["r²SCAN+U finite-difference Γ-point phonons with their ground state (24 atoms, 24 k-points, spin-polarised): 21 min on 16 vCPUs (Intel Xeon).", "r²SCAN+U single point with Berry-phase polarisation, 37 runs (24 atoms, 36 k-points, spin-polarised): 21 to 72 s each on 16 vCPUs (Intel Xeon), summing to 28 min.", "HSE06 single point (24 atoms, 8 k-points, spin-polarised): 63 s on 16 vCPUs (Intel Xeon).", "HSE06 DFPT permittivity and Born charges with their ground state (24 atoms, 8 k-points, further k-points of its own for the field's response, spin-polarised): 20 min on 16 vCPUs (Intel Xeon).", "PBEsol+U single point (24 atoms, 24 k-points, spin-polarised): 32 s on 4 vCPUs (Intel Xeon).", "PBEsol+U single point (24 atoms, 120 k-points, spin-polarised): 35 s on 16 vCPUs (Intel Xeon).", "PBEsol+U relaxation (24 atoms, 24 k-points, spin-polarised, 5 steps): 19 s on 16 vCPUs (Intel Xeon).", "PBEsol+U single point with band energies, 2 runs (24 atoms, 120 k-points, spin-polarised): 38 s (bands at 44 k-points) and 96 s (bands at 134 k-points) on 16 vCPUs (Intel Xeon).", "PBEsol+U DFPT Γ-point phonons, permittivity and Born charges with their ground state (24 atoms, 32 k-points, further k-points of its own for the field's response, spin-polarised): 3.5 min on 16 vCPUs (Intel Xeon).", "Together these used 21 vCPU-hours."]}}